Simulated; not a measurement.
{"formula": "PtScTaO6", "space_group": "P4_2nm", "property": "refractive index and optical absorption", "method": {"name": "r²SCAN by independent particles, moved to HSE06's gap, without excitons, local fields, phonons or spin–orbit coupling", "program": "dft", "known_error": "In our tests on 54 crystals with direct gaps over 1.2 eV, it missed the refractive index measured below the gap by 3% on average, while Abbe numbers were about a quarter too high, and absorption near the edge was often only half the measured."}, "notes": ["If p, d or f levels of Pt form a band edge, spin–orbit coupling mixes them, which can brighten a weak or forbidden transition, though not one that parity forbids.", "If this gap lies between the filled and the empty d levels of Pt, excitations within that shell can absorb light far below it.", "The onsets share the error of HSE06's gap. We have no test on such crystals, and in our tests on nine compounds of Pd, Pt or Ir without moments, none an oxide, fluoride or chloride, HSE06 missed the measured gap by 0.3 eV on average, either way.", "The remaining notes are on the crystal's structure and ground state.", "In our tests on compounds of Rh, Ir, Pd, Pt or Au with oxygen or a halogen, the gap in r²SCAN was typically 30 to 50% narrower than HSE06's, which may itself be too wide."], "structure": {"cell": {"a": 4.707, "c": 9.396}, "sites": [["Pt", "2a", 0, 0, 0], ["Sc", "2a", 0, 0, 0.3295], ["Ta", "2a", 0, 0, 0.6619], ["O", "4c", 0.1857, 0.1857, 0.8305], ["O", "4c", 0.1994, 0.1994, 0.1618], ["O", "4c", 0.1997, 0.1997, 0.5096]], "relaxed_in": "r²SCAN", "starting_structure": "a calculated one from the Alexandria database"}, "values": {"refractive_index_at_long_wavelengths": 2.33, "electronic_permittivity": 5.42, "refractive_index_at_589_nm": 2.42, "refractive_index_at_589_nm_by_polarisation": {"across c": 2.37, "along c": 2.53}, "birefringence_at_long_wavelengths": 0.146, "birefringence_at_589_nm": 0.161, "abbe_number": 18, "onset_of_direct_absorption_at_1_per_μm_eV": 3.15, "onset_above_band_gap_eV": 0.48, "onset_of_direct_absorption_at_10_per_μm_eV": 3.93, "direct_absorption_at_589_nm_per_μm": 0, "efficiency_of_an_ideal_solar_cell_0.5_μm_thick_by_direct_absorption_percent": 2.7}, "ground_state": {"method": "r²SCAN", "program": "dft", "energy_above_hull_meV_per_atom": 53, "magnetic_order": "none"}, "notes_on_the_results": {"notes": ["Every transition is moved up by 1.23 eV, which makes the least direct gap 3.07 eV, as in HSE06. The band gap in HSE06 is 2.68 eV, and without phonons nothing is absorbed between the two.", "The transition across r²SCAN's least direct gap, at Γ, is weak: its Kane energy 2|p|²/m is 0.11 eV, as a mean over polarisations (0.16 across c and 0.00 along c). That is summed over the 2 transitions within about 0.03 eV of the lowest. The first transition at that point whose mean Kane energy is 1 eV or more lies 1.72 eV higher.", "The polarisations' onsets lie close together: their spread, from where one reaches 1 per μm to where all do, is 0.03 eV.", "Up to 10 eV, the mean ε₂, smoothed, has peaks of 2.6 at 4.3 eV, 7.9 at 5.8 eV and 9.2 at 7.2 eV.", "Sunlight (AM1.5G) offers 4.2 mA/cm² above the band gap of 2.68 eV, of which a film 500 nm thick on a mirror, with no reflection at its front, absorbs 1.2 by direct transitions. With only the radiative loss of a perfect absorber with that gap, a film's efficiency would be 2.7%. With so indirect a gap a real film also absorbs with a phonon's help, as silicon does, and could be far more efficient."]}, "run_times": {"this_property": ["HSE06 single point with band energies (18 atoms, 64 k-points, bands at 2 k-points): 46 s on 16 vCPUs (AMD EPYC).", "r²SCAN single point with independent-particle optics, 2 runs (18 atoms, 72 k-points): 29 s (1 k-point for the optics, 55 empty bands) and 4.7 min (79 empty bands) on 4 vCPUs (AMD EPYC).", "Together these used 33 vCPU-minutes."]}}